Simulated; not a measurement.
{"material": "amorphous Zr₅₀B₃₁Al₁₉", "nominal_atomic_percent": {"Al": 19.0, "B": 31.0, "Zr": 50.0}, "how_its_cells_were_made": "The learned potential PET-MAD-S 1.6 cooled 6 melts of about 100 atoms (starting temperature 3600 to 3900 K) at 99 to 110 K/ps, with its pressure corrected to DFT's, to 45% of their starting temperature, and then to 300 K in a few ps. VASP, in r²SCAN at one k-point, without spin, then relaxed each glass's atoms and volume at 0 K. So fast a quench leaves more disorder than a real glass has, and the composition may really crystallise or unmix.", "cell": "Number 3 of 6. One cell's values scatter about the glass's.", "atoms_in_the_cell": {"Al": 19, "B": 31, "Zr": 50}, "structure": {"method": "A learned potential's quench, relaxed in r²SCAN by VASP.", "cubic_cell_side_angstrom": 11.845, "positions_angstrom": {"Al": [[0.67, 9.98, 5.14], [0.53, 11.39, 9.85], [1.17, 8.35, 3.13], [8.98, 1.43, 3.11], [10.16, 1.1, 7.14], [9.22, 5.5, 0.33], [3.07, 8.07, 4.99], [0.59, 5.46, 8.53], [10.26, 11.54, 5.03], [4.41, 10.0, 8.76], [0.72, 10.0, 0.2], [4.46, 5.32, 9.84], [11.41, 2.29, 4.37], [2.0, 9.92, 7.54], [10.12, 3.22, 10.87], [8.69, 2.78, 8.46], [5.42, 6.53, 1.34], [4.05, 3.6, 7.84], [1.86, 3.65, 1.24]], "B": [[3.83, 9.28, 6.7], [5.73, 6.76, 8.86], [5.44, 10.87, 4.28], [2.67, 10.39, 10.77], [5.84, 1.59, 0.21], [7.57, 8.47, 4.81], [7.23, 5.09, 1.41], [6.43, 9.88, 5.23], [10.49, 5.96, 4.81], [10.69, 5.43, 1.81], [4.11, 1.77, 11.18], [6.64, 6.99, 4.66], [2.16, 2.48, 7.95], [7.51, 11.0, 10.75], [8.91, 7.46, 10.83], [4.68, 9.59, 5.25], [11.57, 1.39, 11.02], [10.38, 6.41, 3.18], [11.21, 0.05, 0.13], [4.29, 1.27, 0.97], [7.11, 0.8, 11.06], [2.31, 6.13, 5.34], [4.61, 3.07, 3.18], [0.52, 2.88, 11.34], [3.68, 0.02, 1.82], [2.29, 6.11, 10.08], [6.64, 11.7, 5.26], [9.41, 9.48, 1.82], [10.6, 7.28, 10.62], [7.4, 6.72, 8.35], [3.14, 1.9, 6.72]], "Zr": [[9.3, 4.2, 3.44], [3.47, 5.17, 3.3], [5.83, 0.94, 2.82], [10.18, 8.58, 4.38], [8.12, 7.11, 2.66], [0.32, 7.14, 6.21], [3.07, 10.76, 3.73], [9.44, 5.37, 9.3], [5.08, 11.21, 11.41], [1.98, 0.78, 0.25], [5.42, 8.51, 3.33], [2.58, 1.9, 3.37], [1.74, 3.96, 6.1], [1.01, 8.2, 9.94], [7.25, 8.87, 0.55], [3.08, 7.06, 7.79], [3.14, 9.37, 1.23], [2.55, 6.37, 0.63], [6.93, 5.93, 10.85], [4.38, 11.64, 6.39], [8.7, 11.69, 0.89], [11.41, 11.02, 2.49], [5.94, 8.18, 6.81], [6.72, 0.13, 8.49], [0.02, 2.52, 8.89], [8.3, 10.19, 6.66], [7.94, 1.8, 5.68], [5.0, 2.63, 5.45], [9.83, 7.84, 8.32], [0.53, 5.17, 3.46], [8.44, 6.45, 5.97], [4.41, 8.02, 10.74], [4.85, 3.73, 0.83], [7.13, 8.95, 9.55], [4.71, 5.75, 5.74], [11.02, 7.73, 1.17], [5.95, 2.63, 9.84], [2.55, 3.54, 10.23], [6.75, 4.58, 7.53], [3.19, 0.71, 9.1], [7.84, 2.91, 0.59], [7.96, 10.55, 3.5], [11.1, 2.37, 1.45], [1.13, 0.75, 6.34], [0.13, 5.24, 11.4], [11.1, 10.32, 7.63], [9.46, 0.61, 10.01], [6.42, 4.64, 3.62], [10.02, 9.69, 10.84], [10.45, 4.14, 6.47]]}}, "density": {"method": "The volume that VASP's r²SCAN gave after the learned potential's quench.", "known_error": "Against 31 measured amorphous metals it was 3% high on average, and its root-mean-square error in a change was 9%.", "g_per_cm3": 5.4}, "resistivity": {"method": "Calculated by the Kubo–Greenwood formula, in r²SCAN without spin, by our plane-wave PAW DFT code, at 500 eV on a shifted 3×3×3 mesh. The formula's delta function is broadened to a half-width of 0.1 eV at 1/e of its height. The conductivity is averaged over the axes. The structure is VASP's relaxed one, with no thermal motion, so the temperature enters only by the Fermi function. Spin–orbit coupling, localisation beyond the cell, and a real sample's impurities, voids and surfaces are left out.", "known_error": "It narrowly missed our bar on 93 measured amorphous metals with under 40% of Mn, Fe and Co. It was about 10% low on average, and the root-mean-square error of the logarithm was 26% (32% among films), against 53% for one constant. By a split made afterwards, the 71 that are based on transition metals give 21% against 28%, with 83% of clearly different pairs in the right order, where our bar is 85%. All ten that measure over 300 µΩ cm came out at 0.4 to 0.7 of that. Only one of the 93 held nitrogen, and none was a boride or phosphide of an early transition metal.", "at_300_k_microohm_cm": 239.0, "at_other_broadenings_microohm_cm": {"0.05 eV": 236.0, "0.2 eV": 226.0, "0.4 eV": 207.0}, "notes_on_the_results": {"cautions": ["The ten checked alloys that were calculated at over 200 µΩ cm came out at 0.5 to 1.4 of their measured values, and mostly too low."]}}, "density_of_states": {"method": "Our sums over the same levels, in r²SCAN without spin, by our plane-wave PAW DFT code, each broadened by exp(−x²/s²) with s = 0.15 eV, and counting both spins.", "known_error": "It wasn't checked against measurements. A measured Sommerfeld coefficient is larger than the bare one, by the electrons' coupling to vibrations and spins.", "at_the_fermi_level_per_ev_and_atom": 0.55}, "run_times": ["r²SCAN ground state and Kubo–Greenwood sums in our DFT code (100 atoms): 136 s on 16 vCPUs (AMD EPYC)."]}